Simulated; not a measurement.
{"formula": "Ca4Bi3", "space_group": "I-43d", "property": "relaxed structure and formation energy", "method": {"name": "r²SCAN+rVV10", "program": "our DFT code"}, "notes": ["A learned potential took the relaxation's first steps, and DFT finished it. No distortion of lower symmetry was looked for, except any that an order of spins or orbitals brings, so the crystal may be unstable against one.", "The hull is built from a list of measured and predicted phases of these elements, in the same method. Most of those were relaxed by a learned potential and then loosely by DFT, which in a few left the potential's cell as it was.", "Without spin–orbit coupling, which lowers free atoms of Tl, Pb, Bi and Po, the cohesive energy is too high.", "The states at the Fermi level are averaged over about 0.1 eV.", "The formation energy is relative to fcc Ca and rhombohedral Bi.", "Our list of phases has no other structure of this formula, so none was compared."], "caution": "Some of these results are doubtful; see the notes after them.", "values": {"formation_energy_eV_per_atom": -1.034, "energy_above_hull_meV_per_atom": 0, "cohesive_energy_eV_per_atom": 3.39, "band_gap_eV": 0.0, "states_at_fermi_level_per_eV_per_atom": 0.71, "unenhanced_sommerfeld_coefficient_mJ_per_K2_per_mol_of_atoms": 1.68, "density_g_per_cm3": 5.92, "volume_Å3_per_atom": 31.53, "magnetic_order": "none", "formation_energy_with_spin_orbit_eV_per_atom": -1.046, "band_gap_with_spin_orbit_eV": 0.0, "states_at_fermi_level_with_spin_orbit_per_eV_per_atom": 0.44, "dimensions_of_bonding": 3, "is_polar": false, "nearest_neighbours_Å": {"Ca–Bi": 3.23}, "neighbours": {"Ca": "6 Bi (3 at 3.23 and 3 at 3.41 Å) and 3 Ca at 3.66 Å", "Bi": "8 Ca (4 at 3.23 and 4 at 3.41 Å)"}, "lowest_mixture_of_other_formulas": [{"formula": "Ca5Bi4", "space_group": "Cmce", "share_of_atoms": 0.643, "formation_energy_eV_per_atom": -1.022, "structure_is_from": "our own calculations"}, {"formula": "Ca3Bi2", "space_group": "Pnma", "share_of_atoms": 0.357, "formation_energy_eV_per_atom": -1.056, "structure_is_from": "our own calculations"}], "energy_above_that_mixture_meV_per_atom": 0}, "structure": {"cell": {"a": 9.593}, "sites": [["Ca", "16c", 0.0745, 0.0745, 0.0745], ["Bi", "12a", 0.375, 0, 0.25]], "relaxed_in": "r²SCAN+rVV10", "before_relaxation": {"source": "a calculated one, made by putting other elements into a structure from the Materials Project or the Crystallography Open Database and relaxing it with the learned potential PET-OMat", "space_group": "I-43d", "cell": {"a": 9.705}, "sites": [["Ca", "16c", 0.074, 0.074, 0.074], ["Bi", "12a", 0.375, 0, 0.25]]}}, "notes_on_the_results": {"notes": ["The values with spin–orbit coupling rest on a further run, with no atom moved. All the others leave it out. In our tests on six compounds, our DFT code and VASP differed by 0.01 eV per atom on average in the coupling's effect on the formation energy. The coupling's change in the states at the Fermi level is only rough, above all near a band's edge, since its tetrahedra aren't corrected for the bands' curvature.", "The relaxed crystal is itself among the listed phases, one built by analogy with a form of Eu₄Bi₃.", "No lower state came from starting with parallel or opposed spins.", "Spin–orbit coupling's change in the states at the Fermi level is so large that it may come from a sharp peak in the density of states, and is then unreliable."], "on_the_method": {"known_error": "On compounds with a large volume per atom in our tests, it missed measured formation enthalpies by 0.06 eV per atom and volumes by 1.7% on average. Its competing phases and elements may have used any of our builds. Put on one zero, their energies agreed within 0.13 meV per atom in nine of ten, but about one magnetic run in fifty ended in another state."}}, "run_times": {"relaxation_and_ground_state": ["The learned potential PET-MAD, first guess at the structure, which DFT may not use (14 atoms): 16 s on 4 vCPUs (Intel Xeon).", "Our DFT code, r²SCAN+rVV10 single point, 5 runs (14 atoms): from 14 s (5×5×5 k-mesh, light settings) to 41 s (6×6×6 k-mesh) on 4 vCPUs (AMD EPYC), summing to 2.1 min.", "Our DFT code, r²SCAN+rVV10 single point, 6 runs (spin-polarised, light settings): from 7 s (14 atoms, 5×5×5 k-mesh) to 68 s (28 atoms, 64 k-points) on 16 vCPUs (AMD EPYC), summing to 2.5 min.", "Our DFT code, r²SCAN+rVV10 relaxation (14 atoms, 5×5×5 k-mesh, 4 steps): 15 s on 16 vCPUs (AMD EPYC).", "Our DFT code, r²SCAN+rVV10 single point with band energies, 2 runs (14 atoms, 5×5×5 k-mesh, bands at 29 k-points): 11 to 13 s each on 16 vCPUs (AMD EPYC).", "Our DFT code, r²SCAN+rVV10 single point with density of states (14 atoms, 4×4×4 k-mesh, 8×8×8 k-mesh for the density of states): 13 s on 16 vCPUs (AMD EPYC).", "Our DFT code, r²SCAN+rVV10+SOC single point with density of states (14 atoms, 4×4×4 k-mesh, 8×8×8 k-mesh for the density of states): 39 s on 16 vCPUs (AMD EPYC).", "Together these used 74 vCPU-minutes."]}}